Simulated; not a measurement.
{"formula": "La3Al4", "space_group": "Immm", "property": "electric field gradients and quadrupole couplings", "method": {"name": "r²SCAN", "program": "dft", "known_error": "In our tests on 74 crystals, 83 quadrupole couplings of various elements lay typically 10% from the measured ones, and within 25% four times in five, though small ones can be far off."}, "notes": ["The gradients are for atoms at rest. Vzz is the tensor's principal value of largest size. A coupling is the size of eQVzz/h, for the isotope's tabulated quadrupole moment Q (Stone, IAEA, INDC(NDS)-0833, 2021). A site's number counts its element's sites in the structure's order."], "caution": "Some of these results are doubtful; see the notes after them.", "structure": {"cell": {"a": 4.392, "b": 4.573, "c": 19.651}, "sites": [["La", "2a", 0, 0, 0], ["La", "4j", 0.5, 0, 0.1847], ["Al", "4i", 0, 0, 0.4346], ["Al", "4j", 0.5, 0, 0.3625]], "relaxed_in": "r²SCAN", "starting_structure": "a calculated one from the Alexandria database"}, "values": {"sites": {"La1": {"Vzz_1e21_V_per_m2": -1.84, "asymmetry": 0.87, "isotope": "139La", "quadrupole_coupling_size_MHz": 9.19, "highest_NQR_line_MHz": 1.81}, "La2": {"Vzz_1e21_V_per_m2": -1.9, "asymmetry": 0.22, "isotope": "139La", "quadrupole_coupling_size_MHz": 9.44, "highest_NQR_line_MHz": 2.01}, "Al1": {"Vzz_1e21_V_per_m2": 0.59, "asymmetry": 0.91, "Vzz_axis": "along b", "isotope": "27Al", "quadrupole_coupling_size_MHz": 2.08, "highest_NQR_line_MHz": 0.558}, "Al2": {"Vzz_1e21_V_per_m2": 0.33, "asymmetry": 0.19, "Vzz_axis": "along b", "isotope": "27Al", "quadrupole_coupling_size_MHz": 1.18, "highest_NQR_line_MHz": 0.351}}}, "ground_state": {"method": "r²SCAN", "program": "dft", "energy_above_hull_meV_per_atom": 49, "magnetic_order": "none"}, "notes_on_the_results": {"notes": ["By Löwdin's projections, Al1's p orbital along the axis of Vzz holds 0.82 electrons, and the two across it 0.77 each on average; Al2's p orbital along the axis of Vzz holds 0.83 electrons, and the two across it 0.81 each on average. These counts move charge from anions to cations, so they compare only between sites with like neighbours, and to about 0.03 electron. In our tests an imbalance of under 0.2 electron followed the gradient poorly.", "At La1 and La2, a coarser mesh of k-points may change the gradient by up to a quarter, or by 0.04 × 10²¹ V/m² where it is small.", "Where the asymmetry is near 1, Vzz's sign and axis say little."]}, "run_times": {"this_property": ["r²SCAN single point with electric field gradients, 2 runs (7 atoms): 8 s (1,125 k-points) and 14 s (2,160 k-points) on 16 vCPUs (AMD EPYC).", "r²SCAN single point (7 atoms, 512 k-points): 26 s on 4 vCPUs (AMD EPYC).", "Together these used 7.6 vCPU-minutes."]}}